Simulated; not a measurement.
{"formula": "HfCuGe", "space_group": "I4/mmm", "property": "plasma frequency and Fermi velocity", "method": {"name": "r²SCAN", "program": "The DFT code and BoltzTraP2 26.3.1", "known_error": "In our tests on 28 metals, its plasma frequencies missed the measured ones by 13% in the median and were mostly too high, most of all in the magnets Fe and FeSn, at 1.7 and 2.6 times the measured."}, "notes": ["BoltzTraP2 interpolated the bands from 212 irreducible k-points. The sums over the Fermi surface are at 300 K, without spin–orbit coupling. The plasma frequency is Drude's, unscreened. All electrons are taken to have one mean free path λ, which isn't calculated. Correlations that make electrons heavier are left out."], "values": {"plasma_frequency_eV": 4.38, "rms_fermi_velocity_1e5_m_per_s": 6.98, "resistivity_times_mean_free_path_1e-16_ohm_m2": 18.2, "lowest_plasma_frequency_eV": 3.88, "highest_plasma_frequency_eV": 4.61, "resistivity_times_mean_free_path_along_best_axis_1e-16_ohm_m2": 16.6, "resistivity_times_mean_free_path_along_worst_axis_1e-16_ohm_m2": 22.8}, "structure": {"cell": {"a": 3.766, "c": 13.451}, "sites": [["Hf", "4e", 0, 0, 0.1692], ["Cu", "4c", 0, 0.5, 0], ["Ge", "4e", 0, 0, 0.3729]], "relaxed_in": "r²SCAN", "starting_structure": "a calculated one from the Materials Project"}, "ground_state": {"method": "r²SCAN", "program": "dft", "energy_above_hull_meV_per_atom": 0, "magnetic_order": "none"}, "notes_on_the_results": {"notes": ["The plasma frequency is 4.61 eV in the ab plane and 3.88 along c, with a root mean square of 4.38.", "The resistivity times λ is 16.6 × 10⁻¹⁶ Ω m² in the ab plane and 22.8 along c, with a harmonic mean of 18.2."]}, "run_times": {"this_property": ["r²SCAN single point with band energies, 3 runs (6 atoms, 512 k-points): from 15 s (bands at 87 k-points) to 22 s (bands at 212 k-points) on 4 vCPUs (AMD EPYC), summing to 52 s.", "BoltzTraP2, band interpolation and Boltzmann transport, 2 runs (6 atoms, 3 bands): 6 s (87 irreducible k-points) and 6 s (212 irreducible k-points) on 4 vCPUs (AMD EPYC).", "Together these used 4.3 vCPU-minutes."]}}